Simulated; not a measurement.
{"formula": "Cs4CdGe2O7", "space_group": "P-1", "property": "band gap", "method": {"name": "HSE06, without phonons or spin–orbit coupling, but for the values that name the coupling", "program": "dft", "known_error": "In our tests on 31 oxides and halides of Zn, Cd, Ga, In, Ge, Sn or Sb, HSE06's gap was nearly always narrower than the measured one, by 0.55 eV on average."}, "notes": ["Coordinates of k are in the reciprocal axes of the conventional cell."], "structure": {"cell": {"a": 6.786, "b": 7.431, "c": 7.61, "alpha": 112.71, "beta": 101.18, "gamma": 105.66}, "sites": [["Cs", "2i", 0.1869, 0.4265, 0.776], ["Cs", "2i", 0.4163, 0.9503, 0.7135], ["Cd", "1a", 0, 0, 0], ["Ge", "2i", 0.2857, 0.4293, 0.2777], ["O", "1h", 0.5, 0.5, 0.5], ["O", "2i", 0.037, 0.2738, 0.2801], ["O", "2i", 0.2915, 0.6553, 0.2616], ["O", "2i", 0.3238, 0.239, 0.0711]], "relaxed_in": "r²SCAN", "starting_structure": "a calculated one from the Open Quantum Materials Database"}, "values": {"band_gap_eV": 3.72, "gap_type": "indirect", "valence_top_at": "zone-boundary point k = (0.5, 0, −0.5)", "conduction_bottom_at": "Γ", "least_direct_gap_eV": 3.88, "least_direct_gap_at": "Γ", "band_gap_with_spin_orbit_eV": 3.72}, "ground_state": {"method": "r²SCAN", "program": "dft", "energy_above_hull_meV_per_atom": 43, "band_gap_eV": 2.77, "magnetic_order": "none"}, "notes_on_the_results": {"notes": ["Spin–orbit coupling doesn't change the gap in r²SCAN on this structure, and so is taken not to change HSE06's."]}, "run_times": {"this_property": ["HSE06 single point with band energies (14 atoms, 36 k-points, bands at 6 k-points): 40 s on 16 vCPUs (Intel Xeon).", "r²SCAN+SOC single point with band energies (14 atoms, 36 k-points, with a search for the band edges over many further k-points): 20 s on 16 vCPUs (Intel Xeon).", "Together these used 16 vCPU-minutes.", "Of these, the runs added for a study of the band edges with spin–orbit coupling (methods run: r²SCAN+SOC) used 5.3 vCPU-minutes.", "A calculation may also rest on runs that weren't added for it."]}}